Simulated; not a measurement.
{"formula": "Cs2LiGdI6", "space_group": "Fm-3m", "property": "refractive index and optical absorption", "method": {"name": "r²SCAN+rVV10 by independent particles, moved to HSE06's gap, without excitons, local fields, phonons or spin–orbit coupling", "program": "dft", "known_error": "We have no test on magnets, and in our tests on 54 other crystals with direct gaps over 1.2 eV, it missed the refractive index measured below the gap by 3% on average."}, "notes": ["In a magnet one shift for all transitions is crude, and those within an ion's own shell, which colour many such crystals, are missing. If p, d or f levels of I form a band edge, spin–orbit coupling mixes them, which can brighten a weak or forbidden transition, though not one that parity forbids. r²SCAN+rVV10 misplaces the f levels of Gd, so the transitions from or to them are unreliable.", "Spin–orbit coupling, which is left out, narrows the band gap by an estimated 0.36 eV, and may move the onsets by as much.", "The onsets share the error of HSE06's gap. In our tests on 150 semiconductors to which it gave 1 to 4 eV, HSE06 missed the measured gap by 0.3 eV on average, and was up to about 1 eV too narrow in ionic ones.", "The remaining notes are on the crystal's structure and ground state.", "The gap of a halide in r²SCAN+rVV10 is typically 25 to 35% too narrow, by our tests.", "With spin–orbit coupling a gap in r²SCAN+rVV10 is usually too narrow, so it needn't be nearer the real one than the gap without.", "r²SCAN+rVV10 can choose the wrong magnetic order, or give one to a crystal that really has none."], "caution": "The crystal's structure or ground state is in some doubt; see the notes after the results.", "structure": {"cell": {"a": 11.901}, "sites": [["Cs", "8c", 0.25, 0.25, 0.25], ["Li", "4a", 0, 0, 0], ["Gd", "4b", 0.5, 0.5, 0.5], ["I", "24e", 0.2463, 0, 0]], "relaxed_in": "r²SCAN+rVV10", "starting_structure": "a calculated one from the Open Quantum Materials Database"}, "values": {"refractive_index_at_long_wavelengths": 1.9, "electronic_permittivity": 3.61, "refractive_index_at_589_nm": 1.95, "abbe_number": 24, "onset_of_direct_absorption_at_1_per_μm_eV": 3.86, "onset_above_band_gap_eV": 0.07, "onset_of_direct_absorption_at_10_per_μm_eV": 4.84, "direct_absorption_at_589_nm_per_μm": 0, "efficiency_of_an_ideal_solar_cell_0.5_μm_thick_by_direct_absorption_percent": 0.2}, "ground_state": {"method": "r²SCAN+rVV10", "program": "dft", "energy_above_hull_meV_per_atom": 1, "magnetic_order": "ferromagnetic", "kind_of_order_is_decided_in_this_method": false}, "notes_on_the_results": {"notes": ["Every transition is moved up by 1.25 eV, which makes the least direct gap 3.78 eV, as in HSE06. That is also its band gap.", "The transition across r²SCAN+rVV10's least direct gap, at Γ, is forbidden or nearly so: its Kane energy 2|p|²/m is under 0.01 eV. The first transition at that point whose mean Kane energy is 1 eV or more lies 0.93 eV higher.", "Up to 11 eV, the mean ε₂, smoothed by 0.1 eV, has 5 peaks, of which the lowest in energy and the most prominent are 2.9 at 5.1 eV, 3.1 at 5.9 eV, 6.7 at 7.9 eV and 6.2 at 8.8 eV.", "The remaining notes are on the crystal's structure and ground state.", "The magnetic order is undecided, since the lowest states are too close to rank with confidence. The spins lie 8.4 Å or more apart and hardly couple, so they would be paramagnetic at all but the lowest temperatures."]}, "run_times": {"this_property": ["HSE06 single point with band energies (10 atoms, 16 k-points, bands at 2 k-points, spin-polarised): 35 s on 16 vCPUs (Intel Xeon).", "r²SCAN+rVV10 single point with independent-particle optics (10 atoms, 128 k-points, 156 bands, k·p interpolation between the k-points, spin-polarised): 2.6 min on 4 vCPUs (Intel Xeon).", "r²SCAN+rVV10 single point with independent-particle optics (10 atoms, 128 k-points, 1 k-point for the optics, 40 empty bands, spin-polarised): 2.5 min on 4 vCPUs (Intel Xeon).", "Together these used 30 vCPU-minutes."]}}